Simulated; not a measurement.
{"formula": "La3Te4", "space_group": "I-43d", "property": "the gap and the moments in HISS, a hybrid with two range separations", "method": {"name": "a middle-range hybrid, starting from the crystal as relaxed in r²SCAN+rVV10", "program": "dft", "run_in": "HISS", "in_general": "HISS has exact exchange only at middle range (Lucero et al., 2012). Spin–orbit coupling and zero-point motion are left out. Allowing for those, in our tests it usually beat HSE06 in main-group semiconductors above 1.5 eV (tetrahedral ones mostly within 0.3), copper and silver halides, and wide-gap ionic crystals, though there it stays too narrow. Narrower gaps were too wide, and transition-metal oxides' by up to 3 eV. The DFT code gives the levels and the moments, and our own scripts find the band edges among them.", "caveats": ["The authors of HISS fitted its three parameters partly to the band gaps of a small set of solids, and this crystal may have been among them."]}, "notes": ["The DFT code calculated the crystal as relaxed in r²SCAN+rVV10, with no atom moved, in HISS, which has exact exchange only at middle range, on PBE: at most 36%, where two electrons are 0.8 Å apart, and none where they meet or are far apart.", "The ground state has no moments and none were allowed here, so a gap that needs them would be missed."], "values": {"band_gap_by_HISS_in_eV": 0, "excess_of_the_least_direct_gap_over_the_band_gap_by_HISS_in_eV": null}, "structure": {"cell": {"a": 9.658}, "sites": [["La", "12a", 0.375, 0, 0.25], ["Te", "16c", 0.0755, 0.0755, 0.0755]], "relaxed_in": "r²SCAN+rVV10", "starting_structure": "a measured one from the Crystallography Open Database"}, "notes_on_the_results": {"notes": ["Band gap (HISS): none.", "Band gap (r²SCAN+rVV10): none, so it is a metal. The density of states at the Fermi level, averaged over about 0.1 eV, is 0.89 per eV per atom."]}, "run_times": {"this_calculation": ["HISS single point with band energies (14 atoms, 32 k-points, bands at 1 k-point): 1.7 min on 16 vCPUs (AMD EPYC)."]}}